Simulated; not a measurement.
{"material": "amorphous SiO₂/largely crystalline HfO₂ with an oxide layer of 75% Sn and 25% Ca", "family": "dipole layers between amorphous silica and largely crystalline hafnia", "design": {"dopant": "Ca", "codopant": "Sn", "share": 75}, "added_cations_1e14_per_cm2": {"Ca": 1.81, "Sn": 5.44}, "method": "Learned potentials made this structure. NEP89 quenched the two films, and PET-MAD relaxed them, and then, with every mass set to 25 u, melted the middle of the stack at 5000 K, held it at 3200 K for 4.5 ps, cooled it to 1400 K in 9 ps and then to 100 K, and relaxed it. r²SCAN at 500 eV (PAW, Γ point, dipole correction) then relaxed it for up to 12 steps, towards 0.12 eV/Å. Atoms tagged 0 stayed where the potentials put them, and those tagged 2 moved as one body. The undoped stacks' and crystalline oxides' values were calculated beforehand in the DFT code, with the same PAW files. A threshold shift is the vacuum step of a blank, which is the same stack with a layer of HfO₂, less this stack's.", "check_against_measurements": "This method missed its check: for six elements, differences between mean shifts were 0.32 V off, where 0.25 was allowed and predicting no change gives 0.44. That supports a large change's direction, and not its size. The other quantities are unchecked. No measured shift was compared for Ca. No measured shift was compared for Sn.", "limits": "There is no silicon channel, gate metal or fixed charge, and the layer was put at the interface by hand. The potentials have no explicit long-range electrostatics. PET-MAD's energies favour large dipoles more than r²SCAN's do, so it probably exaggerates differences between layers. The slab's free faces can set its gap. The melt's height is fixed by an assumed volume for each oxide, which the added thickness mostly repeats.", "note": "This is one small glass. Its step scatters from glass to glass by 0.6 to 1.2 V, depending on the layer, so only the mean of many is a prediction. A state's shares are as the DFT code divides it among the atoms, and another division would give other shares.", "zero_of_the_shifts": "The blank only adds HfO₂ to HfO₂, which should shift nothing, yet its vacuum step lies 0.26 ± 0.05 V from that of the stack with no layer, for an unknown cause. So the zero of these shifts is unsure by about that much, and those from the blank were mostly more negative than the measured ones. This layer's mean shift is negative from the blank and positive from the stack with no layer, so the calculation doesn't show which way it moves a threshold.", "threshold_shift_of_all_cells_V": {"mean": -0.205, "standard_error": 0.081, "cells": 120, "mean_from_the_stack_with_no_layer": 0.043}, "r2SCAN": {"vacuum_step_hafnia_less_silica_eV": -0.377, "slab_gap_eV": 3.14, "highest_filled_state_shares": {"Si": 0.0, "O": 0.95, "Hf": 0.04, "Sn": 0.0, "Ca": 0.0}, "lowest_empty_state_shares": {"Si": 0.03, "O": 0.6, "Hf": 0.07, "Sn": 0.29, "Ca": 0.02}, "threshold_shift_V": -1.224, "largest_force_left_eV_per_angstrom": 0.071, "dopants": {"Ca": {"effective_coordination_number": 4.6, "oxygen_bond_angstrom": 2.344, "share_of_its_oxygens_on_Si": 0.3, "share_of_its_oxygens_on_Hf": 0.7}, "Sn": {"effective_coordination_number": 5.25, "oxygen_bond_angstrom": 2.051, "share_of_its_oxygens_on_Si": 0.29, "share_of_its_oxygens_on_Hf": 0.71}}, "Si_O_Si_bridges": 43, "oxygens_on_one_Si": 10, "O_O_bonds": 0}, "structure_from_the_learned_potentials": {"cell_angstrom": [10.5, 10.5, 29.0], "elements": "Si Si Si Si O Si O O O O O O O O Si O Si O O O O Si Si O Si O Si Si O Si O Si O O Si O O Si Si O Si O O O Si O Si O O O O O O O O Si O O O Si O O O O O O Si O O O Si O O O O Hf Hf Hf O O Hf O Hf O Hf O O Hf O O Hf Hf O O Hf Hf O O Hf Hf O O O O Hf O O Hf O Hf O O Hf O O O O O O O Hf O O O O Hf Hf O O O O O Hf Hf O O O O O O O O Hf Hf O O O Sn Sn Sn O Ca O O Sn O O Sn O O O O Ca Sn O O", "tags": "1011010101001010100110011001000000101001000111001101111100101101010111101222222221111221111221211111112211122121212122121112112122111222121222221111111111111111111111", "positions_angstrom": [[5.305, 10.417, 12.057], [0.029, 0.477, 6.29], [1.664, 3.956, 14.281], [1.737, 9.704, 10.724], [0.359, 4.674, 5.651], [9.499, 2.666, 11.018], [9.82, 3.483, 7.673], [9.095, 1.296, 11.775], [0.684, 6.24, 7.861], [6.926, 10.424, 12.04], [0.181, 1.954, 5.639], [3.672, 9.9, 7.942], [10.047, 7.602, 10.062], [10.15, 7.222, 5.662], [4.49, 3.79, 9.667], [7.643, 7.976, 5.74], [10.291, 6.216, 9.219], [6.54, 6.491, 7.538], [8.519, 3.264, 5.37], [4.912, 10.283, 10.452], [1.691, 5.131, 15.403], [5.299, 6.483, 8.55], [2.772, 0.63, 7.341], [1.401, 4.788, 12.847], [8.378, 10.378, 11.414], [7.267, 3.893, 7.592], [9.726, 9.904, 8.811], [1.978, 2.047, 10.067], [4.418, 3.445, 8.041], [9.18, 8.419, 6.166], [9.658, 9.838, 5.491], [4.358, 3.107, 6.471], [4.987, 6.878, 5.459], [2.139, 1.494, 8.569], [0.132, 5.112, 11.925], [1.559, 10.446, 6.499], [4.871, 9.098, 12.975], [0.732, 6.16, 6.23], [6.57, 6.749, 5.95], [5.216, 7.994, 9.171], [3.713, 6.039, 6.122], [9.44, 8.628, 7.786], [3.912, 6.239, 7.726], [4.8, 1.196, 12.869], [4.241, 9.266, 9.37], [1.861, 8.028, 14.656], [8.556, 4.02, 8.547], [9.779, 0.637, 7.735], [2.247, 0.72, 11.053], [10.05, 6.555, 12.408], [2.232, 6.563, 5.729], [0.466, 2.477, 10.374], [5.31, 3.106, 10.887], [9.093, 9.083, 12.076], [8.443, 3.087, 9.859], [10.163, 7.973, 11.659], [7.074, 5.351, 5.299], [8.817, 5.601, 8.87], [9.556, 3.912, 12.059], [9.993, 3.36, 6.062], [0.547, 5.298, 10.348], [2.93, 8.734, 10.203], [3.708, 4.437, 5.774], [0.619, 9.895, 9.591], [3.584, 1.677, 6.382], [8.764, 7.579, 17.685], [7.146, 3.866, 5.968], [2.945, 3.357, 10.195], [1.13, 8.723, 11.901], [8.48, 10.162, 9.807], [0.501, 8.725, 15.275], [5.812, 2.971, 5.737], [2.626, 3.036, 18.059], [0.804, 6.62, 23.648], [7.807, 6.62, 23.641], [4.307, 0.001, 22.17], [6.056, 2.666, 23.271], [7.806, 0.003, 22.172], [6.056, 4.136, 21.878], [9.559, 6.665, 21.685], [9.556, 2.665, 23.277], [0.811, 2.788, 19.958], [4.4, 9.489, 18.243], [7.85, 0.322, 20.011], [9.406, 6.619, 19.493], [6.058, 6.664, 21.685], [9.557, 4.137, 21.887], [4.33, 4.27, 18.266], [0.708, 8.271, 16.828], [4.219, 5.528, 19.949], [5.583, 5.367, 14.85], [7.807, 5.251, 22.168], [7.802, 3.813, 23.698], [0.749, 5.488, 20.023], [0.807, 5.253, 22.173], [7.703, 9.356, 18.302], [0.764, 7.946, 19.536], [5.844, 3.383, 14.427], [10.004, 1.678, 15.892], [2.642, 1.644, 19.574], [0.203, 10.344, 15.285], [5.818, 2.906, 17.654], [2.553, 1.417, 21.688], [2.555, 9.389, 21.887], [9.612, 1.53, 19.529], [4.272, 8.095, 19.872], [9.736, 7.882, 14.706], [0.804, 0.003, 22.174], [6.058, 1.414, 21.688], [6.102, 6.846, 19.602], [2.553, 6.668, 21.69], [0.8, 0.259, 20.017], [4.306, 5.252, 22.169], [5.137, 5.328, 9.684], [4.308, 6.618, 23.643], [6.155, 0.273, 18.078], [9.556, 9.388, 21.882], [4.307, 3.811, 23.696], [4.349, 0.292, 19.95], [6.057, 9.386, 21.881], [6.122, 1.692, 19.512], [7.832, 8.092, 19.873], [7.832, 5.569, 20.128], [0.806, 1.371, 23.648], [7.521, 5.32, 15.928], [0.877, 4.118, 18.451], [2.556, 2.665, 23.274], [4.607, 10.006, 16.109], [7.805, 9.062, 23.698], [0.803, 9.063, 23.699], [2.347, 5.585, 18.022], [3.108, 7.942, 17.702], [2.613, 6.936, 19.579], [2.555, 7.916, 23.275], [4.307, 9.06, 23.697], [0.807, 3.814, 23.701], [7.35, 9.186, 15.975], [7.807, 1.371, 23.647], [6.19, 5.304, 18.301], [4.306, 1.369, 23.643], [2.556, 4.138, 21.885], [9.556, 1.416, 21.691], [6.057, 7.914, 23.271], [9.555, 7.915, 23.271], [4.409, 2.793, 19.804], [2.952, 3.056, 13.942], [8.173, 2.375, 16.204], [2.693, 6.674, 16.185], [8.221, 7.281, 15.773], [7.69, 4.023, 17.541], [6.716, 7.149, 14.395], [3.233, 7.263, 12.909], [9.545, 10.444, 18.038], [6.0, 8.172, 18.031], [5.552, 8.753, 14.943], [4.268, 7.168, 14.962], [9.505, 4.954, 18.08], [4.626, 3.208, 12.826], [2.538, 0.111, 18.122], [7.958, 2.747, 19.167], [10.472, 2.349, 17.672], [4.559, 5.265, 13.063], [5.955, 1.534, 15.863], [0.861, 9.524, 18.344], [0.441, 2.968, 14.755], [4.304, 5.11, 16.365]]}, "structure_after_r2SCAN": {"cell_angstrom": [10.5, 10.5, 29.0], "elements": "Si Si Si Si O Si O O O O O O O O Si O Si O O O O Si Si O Si O Si Si O Si O Si O O Si O O Si Si O Si O O O Si O Si O O O O O O O O Si O O O Si O O O O O O Si O O O Si O O O O Hf Hf Hf O O Hf O Hf O Hf O O Hf O O Hf Hf O O Hf Hf O O Hf Hf O O O O Hf O O Hf O Hf O O Hf O O O O O O O Hf O O O O Hf Hf O O O O O Hf Hf O O O O O O O O Hf Hf O O O Sn Sn Sn O Ca O O Sn O O Sn O O O O Ca Sn O O", "tags": "1011010101001010100110011001000000101001000111001101111100101101010111101222222221111221111221211111112211122121212122121112112122111222121222221111111111111111111111", "positions_angstrom": [[5.431, 10.529, 11.854], [0.029, 0.477, 6.29], [1.934, 4.037, 14.04], [1.709, 9.723, 10.725], [0.359, 4.674, 5.651], [9.622, 2.68, 10.983], [9.82, 3.483, 7.673], [9.371, 1.251, 11.706], [0.684, 6.24, 7.861], [7.024, 10.838, 11.946], [0.181, 1.954, 5.639], [3.672, 9.9, 7.942], [10.022, 7.64, 10.073], [10.15, 7.222, 5.662], [4.586, 3.762, 9.626], [7.643, 7.976, 5.74], [10.277, 6.262, 9.219], [6.54, 6.491, 7.538], [8.519, 3.264, 5.37], [5.031, 10.374, 10.262], [1.989, 5.091, 15.294], [5.299, 6.483, 8.55], [2.772, 0.63, 7.341], [1.518, 4.966, 12.722], [8.451, 10.453, 11.375], [7.267, 3.893, 7.592], [9.726, 9.904, 8.811], [2.054, 2.057, 10.072], [4.418, 3.445, 8.041], [9.18, 8.419, 6.166], [9.658, 9.838, 5.491], [4.358, 3.107, 6.471], [4.987, 6.878, 5.459], [2.139, 1.494, 8.569], [0.176, 5.14, 11.868], [1.559, 10.446, 6.499], [5.262, 9.088, 12.615], [0.732, 6.16, 6.23], [6.57, 6.749, 5.95], [5.19, 7.978, 9.197], [3.713, 6.039, 6.122], [9.44, 8.628, 7.786], [3.912, 6.239, 7.726], [4.733, 1.202, 12.664], [4.257, 9.291, 9.351], [2.453, 7.904, 14.117], [8.556, 4.02, 8.547], [9.779, 0.637, 7.735], [2.236, 0.729, 11.05], [9.875, 6.48, 12.29], [2.232, 6.563, 5.729], [0.571, 2.591, 10.298], [5.56, 3.014, 10.654], [8.935, 9.066, 12.047], [8.509, 3.08, 9.865], [10.082, 7.977, 11.716], [7.074, 5.351, 5.299], [8.817, 5.601, 8.87], [9.67, 3.889, 12.053], [9.993, 3.36, 6.062], [0.582, 5.339, 10.298], [2.986, 8.793, 10.282], [3.708, 4.437, 5.774], [0.662, 9.885, 9.518], [3.584, 1.677, 6.382], [9.378, 7.616, 17.089], [7.146, 3.866, 5.968], [3.097, 3.304, 10.257], [1.016, 8.801, 11.869], [8.482, 10.193, 9.778], [1.15, 8.725, 14.714], [5.812, 2.971, 5.737], [3.253, 3.076, 17.468], [1.44, 6.69, 23.052], [8.443, 6.69, 23.045], [4.943, 0.071, 21.574], [6.692, 2.736, 22.675], [8.442, 0.073, 21.576], [6.692, 4.206, 21.282], [10.195, 6.735, 21.089], [10.192, 2.736, 22.682], [1.445, 2.87, 19.357], [5.011, 9.549, 17.682], [8.504, 0.376, 19.4], [10.042, 6.664, 18.906], [6.694, 6.734, 21.089], [10.193, 4.207, 21.291], [4.943, 4.315, 17.745], [1.325, 8.256, 16.267], [4.889, 5.617, 19.386], [6.169, 5.37, 14.374], [8.443, 5.321, 21.572], [8.438, 3.884, 23.102], [1.359, 5.551, 19.417], [1.443, 5.323, 21.578], [8.322, 9.418, 17.711], [1.389, 8.021, 18.95], [6.343, 3.359, 13.97], [10.5, 1.551, 15.475], [3.245, 1.713, 18.985], [0.913, 10.333, 14.72], [6.435, 2.959, 17.135], [3.189, 1.487, 21.092], [3.191, 9.459, 21.291], [10.246, 1.623, 18.958], [4.915, 8.184, 19.309], [10.323, 7.975, 14.134], [1.44, 0.074, 21.578], [6.694, 1.484, 21.092], [6.737, 6.904, 19.008], [3.189, 6.738, 21.094], [1.397, 0.316, 19.403], [4.942, 5.322, 21.573], [5.14, 5.332, 9.68], [4.944, 6.688, 23.048], [6.776, 0.325, 17.507], [10.192, 9.458, 21.286], [4.943, 3.881, 23.1], [4.976, 0.37, 19.357], [6.693, 9.456, 21.285], [6.737, 1.745, 18.945], [8.463, 8.163, 19.273], [8.452, 5.634, 19.517], [1.442, 1.441, 23.053], [8.162, 5.322, 15.336], [1.512, 4.198, 17.816], [3.192, 2.735, 22.678], [5.198, 10.049, 15.584], [8.441, 9.132, 23.102], [1.439, 9.133, 23.103], [3.051, 5.633, 17.553], [3.724, 7.994, 17.142], [3.254, 7.032, 19.036], [3.191, 7.986, 22.679], [4.943, 9.13, 23.102], [1.443, 3.884, 23.105], [7.974, 9.231, 15.396], [8.443, 1.441, 23.052], [6.802, 5.381, 17.665], [4.942, 1.439, 23.047], [3.192, 4.208, 21.289], [10.192, 1.487, 21.095], [6.693, 7.984, 22.675], [10.191, 7.985, 22.675], [5.016, 2.863, 19.252], [3.278, 3.284, 13.651], [8.71, 2.331, 15.731], [3.26, 6.652, 15.703], [8.819, 7.302, 15.204], [8.309, 4.068, 16.993], [7.279, 7.172, 13.876], [3.847, 7.209, 12.42], [10.171, 10.524, 17.343], [6.621, 8.227, 17.425], [6.128, 8.748, 14.492], [4.877, 7.155, 14.541], [10.116, 5.001, 17.492], [4.926, 3.202, 12.578], [3.15, 0.158, 17.546], [8.578, 2.819, 18.626], [11.074, 2.405, 17.129], [5.048, 5.267, 12.657], [6.544, 1.533, 15.384], [1.477, 9.575, 17.735], [0.797, 2.94, 14.364], [4.811, 5.057, 15.791]]}, "run_times": ["melt and quench of 2 cells with the learned potential PET-MAD, 64 runs (166 atoms): 2,030 to 5,473 s each on 4 vCPUs (AMD EPYC, Intel Xeon).", "r²SCAN relaxation, 126 runs (166 atoms): 122 to 878 s each on 16 vCPUs (AMD EPYC, Intel Xeon).", "HSE06 single point, 4 runs (166 atoms): 543 to 712 s each on 16 vCPUs (AMD EPYC, Intel Xeon)."]}